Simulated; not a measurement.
{"material": "amorphous Al₅₄B₂₅Si₁₆Sr₅ oxide", "nominal_atomic_percent": {"Al": 21.14, "B": 9.78, "O": 60.86, "Si": 6.26, "Sr": 1.96}, "how_its_cells_were_made": "The learned potential PET-MAD-S 1.6 cooled 6 melts of about 100 atoms (starting temperature 3200 to 4100 K) at 88 to 110 K/ps, with its pressure corrected to DFT's, to 45% of their starting temperature, and then to 300 K in a few ps. VASP, in r²SCAN+rVV10 without spin, then relaxed each glass's atoms and volume at 0 K. Springs kept the hot anions from pairing. So fast a quench leaves more disorder than a real glass has, and the composition may really crystallise or unmix.", "cells": 6, "density": {"method": "The volume that VASP's r²SCAN+rVV10 gave after the learned potential's quench.", "known_error": "It was 4% from the measured density (root mean square) in 45 oxide glasses and dense films.", "g_per_cm3": 2.75}, "thermal_conductivity": {"method": "Calculated by the harmonic theory of Allen and Feldman, in r²SCAN+rVV10 without spin, by our plane-wave PAW DFT code. That relaxed each cell's atoms again at its volume, to 0.003 eV/Å, and found its force constants by perturbation theory, at 500 eV and Γ. They were interpolated to 4×4×4 wavevectors, with the long-ranged forces of the Born charges. A mode's diffusivity sums its couplings to the others by the heat flux, and we gave that sum's delta function a Gaussian's standard deviation of 1.6 to 1.7 meV, which is four spacings of the lower half of the modes. The modes have Bose–Einstein statistics, and the structure is frozen at every temperature. Anharmonicity, the long free paths of sound waves, any electrons' heat and a film's interfaces are left out.", "known_error": "It usually reads low, and it failed its check on films. For about 55 bulk oxide glasses at room temperature, it gave a median 0.8 of the measured value, and 0.65 to 1.1 for eight in ten. About a quarter of those were measured as diffusivities, which we multiplied by our own heat capacities. For 19 oxide and nitride films the median was 0.8 too, but that range was 0.5 to 1.6, and it predicted the changes between one laboratory's films no better than assuming none. In–Zn and In–Ga–Zn oxides read 0.45 to 0.75, and no oxide of Hf or Zr could be checked. Other temperatures are nearly unchecked, and the cold values can be much lower still, as Si₃N₄'s was at 100 K.", "numerical_tests": "In tests on three to fourteen oxide cells each, other k-points, a higher cutoff or HSE06 moved the value at 300 K by under 2%. Twice the atoms moved Al₂O₃'s by 2%, and SiO₂'s by −1 ± 8%. VASP's force constants, with our own sum, agreed within 3% in two cells.", "at_300_k_w_per_m_k": 0.931, "its_standard_error_over_the_cells": 0.03, "by_cell_at_300_k_w_per_m_k": {"1": 0.94, "2": 0.992, "3": 0.905, "4": 1.02, "5": 0.853, "6": 0.882}, "thermal_diffusivity_at_300_k_mm2_per_s": 0.448, "by_temperature_w_per_m_k": {"100 K": 0.42, "150 K": 0.611, "200 K": 0.751, "250 K": 0.855, "300 K": 0.931, "400 K": 1.03, "500 K": 1.09, "600 K": 1.13}}, "minimum_thermal_conductivity": {"method": "Cahill and Pohl's formula, for comparison, with the speeds of sound from Voigt's averages of VASP's r²SCAN+rVV10 elastic constants. For those a learned potential proposed how the ions follow a strain.", "known_error": "For about 75 oxides and nitrides, the value at 300 K was a median 1.0 times the measured one, and 0.7 to 1.6 for eight in ten. Such cells' Young's moduli average about a fifth under the measured ones, so the speeds are probably a tenth low.", "longitudinal_and_transverse_speeds_km_per_s": [6.45, 3.61], "at_300_k_w_per_m_k": 1.2, "at_high_temperature_w_per_m_k": 1.4}, "thermodynamics": {"method": "Our harmonic sums over the same r²SCAN+rVV10 modes of our DFT code, at constant volume.", "known_error": "They weren't checked against measurements. They leave out anharmonicity, expansion, the glass transition and the configurational entropy.", "heat_capacity_j_per_g_k": {"100 K": 0.256, "150 K": 0.411, "200 K": 0.547, "250 K": 0.661, "300 K": 0.756, "400 K": 0.895, "500 K": 0.988, "600 K": 1.05}, "vibrational_entropy_at_300_k_j_per_k_and_mole_of_atoms": 13.8, "zero_point_energy_mev_per_atom": 102.0}, "vibrations": {"method": "Our sums over the same harmonic r²SCAN+rVV10 modes and Allen–Feldman diffusivities of our DFT code, with the cells pooled. A participation ratio is 1 where all atoms share a mode's energy equally.", "known_error": "They weren't checked against measurements. In four cells of various glasses, VASP's wavenumbers agreed within about 5 cm⁻¹ (root mean square). So small a cell describes the lowest band poorly, and overstates a localised mode's participation ratio.", "columns": ["per cent of the modes", "their mean diffusivity in mm²/s", "per cent of the conductivity at 300 K", "their mean participation ratio at Γ", "per cent of the infrared intensity at Γ, by the Born charges of every cell"], "by_wavenumber_per_cm": {"0 to 100": [4.9, 0.791, 14.0, 0.25, 0.4], "100 to 200": [12.1, 0.591, 25.3, 0.4, 1.3], "200 to 300": [12.5, 0.525, 21.5, 0.45, 2.4], "300 to 400": [11.9, 0.441, 15.4, 0.44, 5.0], "400 to 500": [10.2, 0.357, 9.2, 0.41, 6.9], "500 to 600": [9.1, 0.308, 6.0, 0.37, 9.0], "600 to 700": [9.5, 0.26, 4.3, 0.33, 10.0], "700 to 800": [7.7, 0.213, 2.3, 0.27, 11.3], "800 to 900": [5.5, 0.157, 0.9, 0.17, 8.9], "900 to 1000": [4.7, 0.13, 0.5, 0.12, 8.2], "1000 to 1100": [4.2, 0.136, 0.4, 0.1, 9.0], "1100 to 1200": [2.2, 0.084, 0.1, 0.06, 5.3], "1200 to 1300": [1.7, 0.116, 0.1, 0.05, 6.2], "1300 to 1400": [1.5, 0.078, 0.0, 0.05, 5.9], "1400 to 1500": [1.8, 0.134, 0.0, 0.04, 7.6], "1500 to 1600": [0.5, 0.067, 0.0, 0.02, 2.4]}}, "dielectric_response": {"method": "Perturbation theory in r²SCAN+rVV10 by our DFT code, on a shifted 2×2×2 mesh, with the ions' part from the harmonic modes at Γ. One soft mode can dominate that part in a cell, so these are medians over every cell.", "known_error": "These weren't themselves checked against measurements. In 356 oxide cells both constants were a median 2% above those of a method in VASP, whose static constant erred by about 25% against measured oxides. That one was 1.6 to 1.8 times too high for five of nine films with much La or Zr, and only 0.4 to 0.6 of the four highest measured constants, those of Nb₂O₅, SrTa₂O₆, LaLuO₃ and a bismuth borate.", "electronic_dielectric_constant": 2.53, "static_dielectric_constant": 6.67, "mean_born_charges_e": {"Al": 2.72, "B": 2.2, "O": -1.7, "Si": 3.14, "Sr": 2.46}}, "run_times": ["r²SCAN+rVV10 relaxation, perturbation theory with a field and Allen–Feldman sums in our DFT code, 6 runs (97 to 102 atoms): 292 to 382 s each on 16 vCPUs (AMD EPYC)."]}